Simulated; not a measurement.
{"formula": "BaAs2", "space_group": "Pc", "property": "point defect", "of": {"defect": "Se on As's site", "site": ["As", "2a", 0.7189, 0.155, 0.2526]}, "method": {"name": "HSE06 supercell at one k-point, with the atoms held where r²SCAN+rVV10 left them after a search in PBEsol, and corrected for its size", "program": "VASP 6.6.1, with our DFT code for the band gap and the permittivities, and pydefect 0.10.1 for the correction", "known_error": "Twenty donors' levels were 0.13 eV from measured ones on average, but the eight deeper than 0.1 eV were 0.3 off and the worst 1.2."}, "notes": ["Only the nearest neighbours are listed, so longer bonds may be left out."], "caution": "Some of these results are doubtful; see the notes after them.", "structure": {"cell": {"a": 6.58, "b": 12.606, "c": 8.099, "beta": 127.96}, "sites": [["Ba", "2a", 0, 0.0771, 0], ["Ba", "2a", 0.2791, 0.2741, 0.5697], ["Ba", "2a", 0.5516, 0.4163, 0.2027], ["As", "2a", 0.1051, 0.4885, 0.2394], ["As", "2a", 0.4305, 0.0777, 0.9055], ["As", "2a", 0.5727, 0.1083, 0.4622], ["As", "2a", 0.7189, 0.155, 0.2526], ["As", "2a", 0.8529, 0.3439, 1.0026], ["As", "2a", 0.898, 0.3467, 0.7138]], "relaxed_in": "r²SCAN+rVV10", "starting_structure": "a measured one from the Crystallography Open Database"}, "values": {"host_band_gap_eV": 0.82, "stable_charges": [1, 0], "transition_levels": [{"charges": "+1/0", "above_valence_band_eV": 0.71, "below_conduction_band_eV": 0.11}]}, "ground_state": {"method": "r²SCAN+rVV10", "program": "our DFT code", "energy_above_hull_meV_per_atom": 0, "magnetic_order": "none"}, "notes_on_the_results": {"notes": ["Charges from +1 to −1 were calculated, in a supercell of 54 atoms whose images lie 10.4 Å apart. There, at one mean-value k-point, away from Γ, VASP relaxed 13 defect structures with PBEsol, and then, with r²SCAN+rVV10, the best at each charge that the defect held. A relaxation stops, often at its first step in the second functional, once it is predicted to gain under 4 meV more in the first or 8 meV in the second, and that gain is counted. One that runs out of steps may have up to 50 meV left. The size correction (after Kumagai and Oba) uses a static permittivity of 16 to 22 by axis. Of three sites it is on the one that is lowest at a charge of +1, by 0.01 and 0.20 eV in PBEsol. Its other charges were started only there, and on another site its levels may differ. Of the six sites that As has, only three were calculated.", "VASP then ran HSE06 on two of the defect's structures and on the perfect cell, with the atoms held. Those are the states that were stable in r²SCAN or might become so, and the hybrid hasn't tested any other charge. The valence-band top is the perfect cell's highest level, moved by r²SCAN's step from its k-point to the true top, and the gap of 0.8 eV is HSE06's by our DFT code.", "As the Fermi level rises through the gap, the defect's charge goes from +1 to 0. (+1/0) lies 0.71 eV above the valence-band top and 0.11 eV below the conduction-band bottom. No negative state was found to be stable in the gap.", "Counting from the valence-band top, the study from r²SCAN+rVV10's energies, in the same gap, has (+1/0) not settled.", "At a charge of +1, it has 2 As at 2.45 to 2.53 Å, where As had 2 As at 2.43 to 2.48 Å. At a charge of 0, with one unpaired electron and 67% of the atoms' spin on one As and one Se, it has 2 As at 2.48 to 2.83 Å, where As had 2 As at 2.43 to 2.48 Å.", "Not every starting structure settled in the search for a distortion that traps an electron at a charge of +1, so a lower state at a charge of 0 may have been missed.", "The remaining notes are on the crystal's structure and ground state.", "At its size, the gap in r²SCAN+rVV10 is typically 20 to 40% too narrow, by our tests, and can be under half the real one."]}, "run_times": {"this_property": ["Our DFT code, r²SCAN single point (18 atoms, 18 k-points): 29 s on 4 vCPUs (AMD EPYC).", "Our DFT code, r²SCAN single point (18 atoms, 80 k-points): 26 s on 16 vCPUs (AMD EPYC).", "Our DFT code, r²SCAN single point with band energies, 2 runs (18 atoms, 48 k-points): 47 s (bands at 21 k-points) and 56 s (bands at 108 k-points) on 16 vCPUs (AMD EPYC).", "Our DFT code, r²SCAN single point with band energies (18 atoms, 40 k-points, bands at 4 k-points): 43 s on 4 vCPUs (AMD EPYC).", "Our DFT code, HSE06 single point with band energies (18 atoms, 32 k-points, bands at 5 k-points): 5.3 min on 32 vCPUs (AMD EPYC).", "Our DFT code, r²SCAN DFPT Γ-point phonons, permittivity and Born charges with their ground state (18 atoms, 80 k-points, 196-point k-mesh for the density and further k-points of its own for the field's response): 11 min on 16 vCPUs (AMD EPYC).", "pydefect, finite-size charge corrections, 13 runs: 2 to 4 s each on 4 vCPUs, summing to 32 s.", "Its runs, timed or not, include those on the perfect crystal, and the semilocal search for the defect's structures."]}}